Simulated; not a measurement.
{"formula": "SrRuO3", "space_group": "Cm", "property": "electric field gradients and quadrupole couplings", "method": {"name": "r²SCAN", "program": "dft", "known_error": "In our tests on 74 crystals, none a known magnet or with a U, 83 quadrupole couplings lay typically 10% from the measured ones, but small ones can be far off, and in four salts with nearly degenerate d orbitals Fe's Mössbauer splittings were mostly 1.6 to 3 times too large."}, "notes": ["The gradients are for atoms at rest. Vzz is the tensor's principal value of largest size. A coupling is the size of eQVzz/h, for the isotope's tabulated quadrupole moment Q (Stone, IAEA, INDC(NDS)-0833, 2021). A site's number counts its element's sites in the structure's order.", "The gradients are those of the magnetic state, whose order, uneven filling of the orbitals or slight distortion can give a site a gradient or an asymmetry that the structure's symmetry forbids. Where it makes a site's atoms differ, the largest is given. An NQR line leaves out the hyperfine field of that order, which would split it.", "The remaining notes are on the crystal's structure and ground state.", "r²SCAN can choose the wrong magnetic order, or give one to a crystal that really has none."], "caution": "The crystal's structure or ground state is in some doubt; see the notes after the results.", "values": {"sites": {"Sr1": {"Vzz_1e21_V_per_m2": 2.44, "asymmetry": 0.43, "isotope": "87Sr", "quadrupole_coupling_size_MHz": 18.0, "highest_NQR_line_MHz": 2.95}, "Sr2": {"Vzz_1e21_V_per_m2": -2.43, "asymmetry": 0.76, "isotope": "87Sr", "quadrupole_coupling_size_MHz": 17.9, "highest_NQR_line_MHz": 2.85}, "Sr3": {"Vzz_1e21_V_per_m2": 2.94, "asymmetry": 0.77, "isotope": "87Sr", "quadrupole_coupling_size_MHz": 21.7, "highest_NQR_line_MHz": 3.44}, "Ru1": {"Vzz_1e21_V_per_m2": -7.36, "asymmetry": 0.15, "isotope": "101Ru", "quadrupole_coupling_size_MHz": 81.9, "highest_NQR_line_MHz": 24.5}, "Ru2": {"Vzz_1e21_V_per_m2": 13.4, "asymmetry": 0.44, "isotope": "101Ru", "quadrupole_coupling_size_MHz": 149, "highest_NQR_line_MHz": 43.0}, "Ru3": {"Vzz_1e21_V_per_m2": -3.37, "asymmetry": 0.61, "isotope": "101Ru", "quadrupole_coupling_size_MHz": 37.4, "highest_NQR_line_MHz": 10.6}, "O1": {"Vzz_1e21_V_per_m2": -7.09, "asymmetry": 0.17, "Vzz_axis": "along b", "isotope": "17O", "quadrupole_coupling_size_MHz": 4.39, "highest_NQR_line_MHz": 1.31}, "O2": {"Vzz_1e21_V_per_m2": 7.79, "asymmetry": 0.44, "Vzz_axis": "at 16° to its shortest bond (to Ru)", "isotope": "17O", "quadrupole_coupling_size_MHz": 4.82, "highest_NQR_line_MHz": 1.4}, "O3": {"Vzz_1e21_V_per_m2": -6.11, "asymmetry": 0.64, "Vzz_axis": "along b", "isotope": "17O", "quadrupole_coupling_size_MHz": 3.78, "highest_NQR_line_MHz": 1.06}, "O4": {"Vzz_1e21_V_per_m2": -6.2, "asymmetry": 0.13, "Vzz_axis": "at 89° to its shortest bond (to Ru)", "isotope": "17O", "quadrupole_coupling_size_MHz": 3.84, "highest_NQR_line_MHz": 1.15}, "O5": {"Vzz_1e21_V_per_m2": -6.2, "asymmetry": 0.4, "Vzz_axis": "at 87° to its shortest bond (to Ru)", "isotope": "17O", "quadrupole_coupling_size_MHz": 3.84, "highest_NQR_line_MHz": 1.12}, "O6": {"Vzz_1e21_V_per_m2": 8.69, "asymmetry": 0.34, "Vzz_axis": "towards a neighbouring Ru", "isotope": "17O", "quadrupole_coupling_size_MHz": 5.38, "highest_NQR_line_MHz": 1.58}}}, "structure": {"cell": {"a": 9.698, "b": 5.607, "c": 7.668, "beta": 113.41}, "sites": [["Sr", "2a", 0, 0, 0], ["Sr", "2a", 0.1979, 0, 0.6389], ["Sr", "2a", 0.42, 0, 0.2804], ["Ru", "2a", 0.5797, 0, 0.7977], ["Ru", "2a", 0.7222, 0, 0.1471], ["Ru", "2a", 0.8164, 0, 0.4994], ["O", "2a", 0.5025, 0, 0.004], ["O", "2a", 0.6497, 0, 0.5942], ["O", "2a", 0.9411, 0, 0.3426], ["O", "4b", 0.1999, 0.2475, 0.3148], ["O", "4b", 0.2358, 0.2629, 0.9587], ["O", "4b", 0.4316, 0.2573, 0.6811]], "relaxed_in": "r²SCAN", "starting_structure": "a calculated one from the Open Quantum Materials Database"}, "ground_state": {"method": "r²SCAN", "program": "dft", "energy_above_hull_meV_per_atom": 51, "magnetic_order": "antiferromagnetic"}, "notes_on_the_results": {"notes": ["By Löwdin's projections, O1's p orbital along the axis of Vzz holds 1.75 electrons, and the two across it 1.56 each on average; O2's p orbital along the axis of Vzz holds 1.51 electrons, and the two across it 1.70 each on average; O6's p orbital along the axis of Vzz holds 1.50 electrons, and the two across it 1.71 each on average. These counts move charge from anions to cations, so they compare only between sites with like neighbours, and to about 0.03 electron. In our tests such counts followed large changes of a gradient, but not always those of about 10%.", "The remaining notes are on the crystal's structure and ground state.", "The crystal's relaxation began in space group R-3m with 15 atoms in the primitive cell, and didn't keep that symmetry.", "The crystal lies 51 meV per atom above another structure of this formula, one from the Materials Project in space group Pnma.", "Against the structure on which the magnetic orders were first compared, the lowest one's relaxation strains the crystal by up to 2.0% and shifts atoms by up to 0.52 Å.", "Without a U, the gap in r²SCAN of a compound with moments on an open d shell can be several times too narrow.", "The ground state leaves out spin–orbit coupling, which is strong on Ru, and can change or remove the moments, and with them the order and any gap."]}, "run_times": {"this_property": ["r²SCAN single point with electric field gradients (30 atoms, 250 k-points, spin-polarised): 2.9 min on 16 vCPUs (AMD EPYC).", "r²SCAN single point (30 atoms, 250 k-points, spin-polarised): 3.6 min on 16 vCPUs (AMD EPYC).", "Together these used 1.7 vCPU-hours."]}}